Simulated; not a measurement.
{"formula": "Ag6ReF12", "space_group": "R-3", "property": "orbital make-up of the electronic states", "method": {"name": "r²SCAN, with Löwdin's projections of the states", "program": "our DFT code", "known_error": "In our tests on 61 crystals, our DFT code and VASP agreed within 0.05 eV on a centre and 1 point on a share nine times in ten, but another choice of orbitals often changes a share by 10 to 60% of itself, and typically moves a centre by 0.1 eV, or by 0.3 for an early metal's d and 0.7 for a metal's p."}, "notes": ["Our DFT code projects the states on free atoms' orbitals, made orthogonal by Löwdin's method, and our own script averages over energy, so counts and shares are approximate.", "A shell's centre is the mean energy of the middle 80% of its filled states, over all its element's atoms, and its marks are the means around their 10% and 90% points. Its count includes its share of the bonds, so a formally empty shell has one too.", "What a shell has below the lowest energy that is counted, as in the 2s bands of N, O and F, is left out, so its count can be short.", "Energies are from the Fermi level, and states are counted down to −12 eV. A shell may have gaps between its marks, so its centre is a mean and needn't be a level. Weight in a distant band can pull a mark far out, and the centre too.", "Densities of states are of both spins, and are converged to about 5%, except beside narrow peaks and in dips. Those at the Fermi level are averaged over about 0.1 eV, so beside a steep edge they take in its tail.", "The rest of the states lies in shells that aren't named, such as most elements' outer s, or in no orbital, as between the atoms. Most metals' empty p shells aren't projected on, so their neighbours' counts and shares take in part of that weight.", "These states are calculated without spin–orbit coupling, which would split Re 5d.", "The remaining notes are on the crystal's structure and ground state.", "Without a U, r²SCAN can turn an insulating oxide or halide with moments into a metal.", "The magnetic orders were compared without spin–orbit coupling, which is strong on Re, and can change which is lowest.", "r²SCAN can give a metal moments that are too large, or that the real one lacks, and can choose the wrong order."], "caution": "The crystal's structure or ground state is in some doubt; see the notes after the results.", "values": {"filled_shells": {"Ag 4d": {"electrons_per_atom": 9.8, "centre_eV": -1.64, "lower_mark_eV": -3.7, "upper_mark_eV": -0.7}, "Re 5d": {"electrons_per_atom": 4.1, "centre_eV": -4.62, "lower_mark_eV": -7.8, "upper_mark_eV": -0.2}, "F 2p": {"electrons_per_atom": 5.6, "centre_eV": -4.83, "lower_mark_eV": -6.8, "upper_mark_eV": -2.3}}, "states_at_the_fermi_level_per_eV_per_atom": 0.39, "mean_states_per_eV_per_atom_in_ranges_from_the_fermi_level": {"−1.5 to 0 eV": 1.01, "−0.3 to 0 eV": 0.46, "0 to 0.3 eV": 0.35, "0 to 1.5 eV": 0.071}, "shares_at_the_fermi_level_percent": {"Ag 4d": 45, "F 2p": 30, "Re 5d": 22, "the rest": 4}, "states_at_the_fermi_level_per_eV_per_atom_of_its_element": {"Ag 4d": 0.55, "Re 5d": 1.61, "F 2p": 0.18}}, "structure": {"cell": {"a": 10.165, "c": 9.823}, "sites": [["Ag", "18f", 0.0323, 0.2462, 0.6427], ["Re", "3a", 0, 0, 0], ["F", "18f", 0.0147, 0.2255, 0.3924], ["F", "18f", 0.057, 0.1784, 0.8933]], "relaxed_in": "r²SCAN", "starting_structure": "a calculated one from the Alexandria database"}, "ground_state": {"method": "r²SCAN", "program": "our DFT code", "energy_above_hull_meV_per_atom": 71, "magnetic_order": "ferromagnetic"}, "notes_on_the_results": {"notes": ["Within 1.5 eV of the Fermi level the density of states, per eV and atom and averaged over about 0.1 eV, is highest (2.30) at the lower end of that range. Within 1.5 eV of the Fermi level it is lowest (0.000) at +1.00 eV.", "The remaining notes are on the crystal's structure and ground state.", "The Re ions lie on a symmetry axis and, by a rough count from the net moment, may have their d level partly filled. Uniform strains that split it led to no clearly lower state, but no run started from a Jahn–Teller distortion that alternates from ion to ion. So r²SCAN could have missed a gap that needs such a distortion, or an order of the orbitals or charges.", "The ground state's Fermi level lies about 0.2 eV below a gap of about 1.6 eV, with 2 holes between them for every 19 atoms."]}, "run_times": {"this_property": ["Our DFT code, r²SCAN single point with density of states (19 atoms, 6×6×6 k-mesh, 10×10×10 k-mesh for the density of states, spin-polarised): 2.4 min on 16 vCPUs (Intel Xeon)."]}}